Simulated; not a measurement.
{"formula": "Hf4ZnAl", "space_group": "C2/m", "property": "relaxed structure and formation energy", "method": {"name": "r²SCAN", "program": "dft", "known_error": "On alloys and other crystals with few anions or none in our tests, it missed measured formation enthalpies by 0.05 eV per atom and volumes by 1.5% on average. Its competing phases and elements may have used any of our builds. Put on one zero, their energies agreed within 0.13 meV per atom in nine of ten, but about one magnetic run in fifty ended in another state."}, "notes": ["A learned potential took the relaxation's first steps, and DFT finished it. No distortion of lower symmetry was looked for, except any that an order of spins or orbitals brings, so the crystal may be unstable against one.", "The values with spin–orbit coupling rest on a further run, with no atom moved. All the others leave it out.", "The hull is built from a list of measured and predicted phases of these elements, in the same method. Most of those were relaxed by a learned potential and then loosely by DFT, which in a few left the potential's cell as it was.", "In our tests the cohesive energies of 22 transition metals missed by 0.4 eV per atom on average, and a compound carries its elements' errors in proportion.", "The states at the Fermi level are averaged over about 0.1 eV.", "A label such as Hf1 counts that element's sites, in the structure's order.", "The formation energy is relative to hcp Hf, hcp Zn and fcc Al.", "Our list of phases has no other structure of this formula, so none was compared."], "values": {"formation_energy_eV_per_atom": -0.244, "energy_above_hull_meV_per_atom": 31, "cohesive_energy_eV_per_atom": 5.33, "band_gap_eV": 0.0, "states_at_fermi_level_per_eV_per_atom": 0.56, "unenhanced_sommerfeld_coefficient_mJ_per_K2_per_mol_of_atoms": 1.31, "density_g_per_cm3": 11.23, "volume_Å3_per_atom": 19.87, "magnetic_order": "none", "formation_energy_with_spin_orbit_eV_per_atom": -0.245, "band_gap_with_spin_orbit_eV": 0.0, "states_at_fermi_level_with_spin_orbit_per_eV_per_atom": 0.55, "dimensions_of_bonding": 3, "is_polar": false, "nearest_neighbours_Å": {"Hf–Zn": 2.88, "Hf–Al": 2.93}, "neighbours": {"Hf1": "2 Zn at 2.91 Å, 2 Al at 2.95 Å and 9 Hf at 3.06 to 3.50 Å", "Hf2": "2 Zn at 2.88 Å, 2 Al at 2.93 Å and 9 Hf at 3.04 to 3.50 Å", "Zn": "8 Hf (4 at 2.88 and 4 at 2.91 Å), 2 Zn at 3.29 Å and 2 Al at 3.31 Å", "Al": "8 Hf (4 at 2.93 and 4 at 2.95 Å), 2 Al at 3.29 Å and 2 Zn at 3.31 Å"}, "lowest_mixture_of_other_formulas": [{"formula": "Hf2Zn", "space_group": "I4/mmm", "share_of_atoms": 0.5, "formation_energy_eV_per_atom": -0.202, "structure_is_from": "the Materials Project"}, {"formula": "Hf4Al3", "space_group": "P6/mmm", "share_of_atoms": 0.389, "formation_energy_eV_per_atom": -0.446, "structure_is_from": "the Materials Project"}, {"formula": "Hf", "share_of_atoms": 0.111}], "energy_above_that_mixture_meV_per_atom": 31}, "structure": {"cell": {"a": 11.437, "b": 3.292, "c": 6.616, "beta": 106.78}, "sites": [["Hf", "4i", 0.3381, 0, 0.6752], ["Hf", "4i", 0.3423, 0, 0.1644], ["Zn", "2a", 0, 0, 0], ["Al", "2c", 0, 0, 0.5]], "relaxed_in": "r²SCAN", "before_relaxation": {"source": "a calculated one from the Alexandria database", "space_group": "C2/m", "cell": {"a": 11.583, "b": 3.289, "c": 6.616, "beta": 106.58}, "sites": [["Hf", "4i", 0.3377, 0, 0.6749], ["Hf", "4i", 0.3419, 0, 0.1644], ["Zn", "2a", 0, 0, 0], ["Al", "2c", 0, 0, 0.5]]}}, "notes_on_the_results": {"notes": ["No lower state came from starting with parallel spins."]}, "run_times": {"relaxation_and_ground_state": ["The learned potential PET-MAD, first guess at the structure, which DFT may not use (6 atoms): 11 s on 4 vCPUs (AMD EPYC).", "r²SCAN single point, 4 runs (6 atoms): from 14 s (80 k-points, spin-polarised) to 19 s (288 k-points, spin-polarised, light settings) on 4 vCPUs (AMD EPYC), summing to 66 s.", "r²SCAN single point (6 atoms, 900 k-points): 11 s on 16 vCPUs (AMD EPYC).", "r²SCAN relaxation (6 atoms, 400 k-points, 5 steps): 16 s on 16 vCPUs (AMD EPYC).", "r²SCAN single point with band energies (6 atoms, 432 k-points, bands at 501 k-points): 15 s on 16 vCPUs (AMD EPYC).", "r²SCAN single point with density of states (6 atoms, 225 k-points, 1,800-point k-mesh for the density of states): 10 s on 16 vCPUs (AMD EPYC).", "r²SCAN+SOC single point with density of states (6 atoms, 225 k-points, 1,800-point k-mesh for the density of states): 50 s on 16 vCPUs (AMD EPYC).", "Together these used 32 vCPU-minutes."]}}